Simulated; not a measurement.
{"formula": "Zr6Ga2Al", "space_group": "P-62m", "property": "orbital make-up of the electronic states", "method": {"name": "r²SCAN, with Löwdin's projections of the states", "program": "our DFT code", "known_error": "In our tests on 61 crystals, our DFT code and VASP agreed within 0.05 eV on a centre and 1 point on a share nine times in ten, but another choice of orbitals often changes a share by 10 to 60% of itself, and typically moves a centre by 0.1 eV, or by 0.3 for an early metal's d and 0.7 for a metal's p."}, "notes": ["Our DFT code projects the states on free atoms' orbitals, made orthogonal by Löwdin's method, and our own script averages over energy, so counts and shares are approximate.", "A shell's centre is the mean energy of the middle 80% of its filled states, over all its element's atoms, and its marks are the means around their 10% and 90% points. Its count includes its share of the bonds, so a formally empty shell has one too.", "Energies are from the Fermi level, and states are counted down to −17 eV. A shell may have gaps between its marks, so its centre is a mean and needn't be a level. Weight in a distant band can pull a mark far out, and the centre too.", "Densities of states are of both spins, and are converged to about 5%, except beside narrow peaks and in dips. Those at the Fermi level are averaged over about 0.1 eV, so beside a steep edge they take in its tail.", "The rest of the states lies in shells that aren't named, such as most elements' outer s, or in no orbital, as between the atoms. Most metals' empty p shells aren't projected on, so their neighbours' counts and shares take in part of that weight."], "caution": "The crystal's structure or ground state is in some doubt; see the notes after the results.", "values": {"filled_shells": {"Zr 4d": {"electrons_per_atom": 3.0, "centre_eV": -1.23, "lower_mark_eV": -3.9, "upper_mark_eV": -0.2}, "Ga 4s": {"electrons_per_atom": 1.2, "centre_eV": -6.34, "lower_mark_eV": -7.2, "upper_mark_eV": -4.1}, "Ga 4p": {"electrons_per_atom": 2.5, "centre_eV": -1.79, "lower_mark_eV": -3.5, "upper_mark_eV": -0.5}, "Al 3p": {"electrons_per_atom": 2.4, "centre_eV": -1.69, "lower_mark_eV": -3.4, "upper_mark_eV": -0.4}}, "states_at_the_fermi_level_per_eV_per_atom": 0.72, "mean_states_per_eV_per_atom_in_ranges_from_the_fermi_level": {"−1.5 to 0 eV": 1.21, "−0.3 to 0 eV": 1.12, "0 to 0.3 eV": 0.63, "0 to 1.5 eV": 0.69}, "shares_at_the_fermi_level_percent": {"Zr 4d": 78, "Al 3p": 6, "Ga 4p": 6, "the rest": 10}, "states_at_the_fermi_level_per_eV_per_atom_of_its_element": {"Zr 4d": 0.83, "Ga 4s": 0.01, "Ga 4p": 0.19, "Al 3p": 0.41}}, "structure": {"cell": {"a": 7.568, "c": 3.808}, "sites": [["Zr", "3f", 0.2674, 0, 0], ["Zr", "3g", 0.598, 0, 0.5], ["Ga", "2c", "1/3", "2/3", 0], ["Al", "1b", 0, 0, 0.5]], "relaxed_in": "r²SCAN", "starting_structure": "a calculated one from the Alexandria database"}, "ground_state": {"method": "r²SCAN", "program": "our DFT code", "energy_above_hull_meV_per_atom": 59, "magnetic_order": "antiferromagnetic"}, "notes_on_the_results": {"notes": ["Within 1.5 eV of the Fermi level the density of states, per eV and atom and averaged over about 0.1 eV, is highest (1.74) at −0.50 eV. It stays above half of that from −0.78 to −0.08 eV. Within 1.5 eV of the Fermi level it is lowest (0.36) at +0.85 eV.", "The remaining notes are on the crystal's structure and ground state.", "DFT often gives a metal weak moments that the real one lacks, so this one's may not be real."]}, "run_times": {"this_property": ["Our DFT code, r²SCAN single point with density of states (18 atoms, 180 k-points, 900-point k-mesh for the density of states, spin-polarised): 1.7 min on 16 vCPUs (AMD EPYC)."]}}